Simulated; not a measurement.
{"formula": "BiGeTe3", "space_group": "P-31m", "property": "surface energy and band edges", "of": {"face": "(1 0 -1 2)", "termination": "Te, with BiGe at 0.70 Å, Te at 1.06 Å, Te at 1.40 Å and Te at 2.10 Å beneath it as cut"}, "method": {"name": "r²SCAN+rVV10 on a slab, with HSE06 for the band edges that are marked so", "program": "dft", "known_error": "In our tests on ten faces, ionisation energies were on average 0.4 eV off in HSE06 and 0.8 in r²SCAN, and up to 1.1 and 1.7 too low (MgO), and seven faces' affinities 0.3 and 0.4 eV off on average, and up to 0.9 and 1.2; the surface energy is untested."}, "notes": ["Layers, chains or molecules can stay where the learned potential left them, with forces under the limit, so the outer atoms' moves are unsure.", "The cut isn't flat, but goes round some atoms.", "The cut breaks 3.7 Bi–Te (3.17 Å) and 1.9 Ge–Te (2.59 Å) bonds per nm², for the two new faces together.", "The slab is bare and stoichiometric. A learned potential (PET-OMat) chose its cut and starting positions, from which r²SCAN+rVV10 relaxed it, with its middle held. A reconstruction may have been missed.", "The remaining notes are on the crystal's structure and ground state.", "Without spin–orbit coupling, the gap in r²SCAN+rVV10 of a compound of Pb, Bi or Po can be far wider than the real one, as it is in PbTe and Bi₂Te₃.", "With spin–orbit coupling a gap in r²SCAN+rVV10 is usually too narrow, so it needn't be nearer the real one than the gap without."], "caution": "Some of these results are doubtful; see the notes after them.", "structure": {"cell": {"a": 7.359, "c": 7.258}, "sites": [["Bi", "2c", "1/3", "2/3", 0], ["Ge", "2e", 0, 0, 0.1661], ["Te", "6k", 0.3349, 0, 0.277]], "relaxed_in": "r²SCAN+rVV10", "starting_structure": "a calculated one, made by putting other elements into a structure from the Materials Project or the Crystallography Open Database and relaxing it with the learned potential PET-OMat", "slab": {"atoms": 60, "thickness_A": 18.9, "surface_cell": {"a": 7.36, "b": 14.67, "gamma": 90.0}}}, "values": {"surface_energy_J_per_m2": 0.41, "ionisation_energy_eV": 4.94, "electron_affinity_eV": 4.45, "ionisation_energy_hse06_eV": 5.02, "electron_affinity_hse06_eV": 4.28, "gap_at_face_eV": 0.49, "tensile_surface_stress_averaged_over_directions_N_per_m": 0.3, "outer_atoms_move_out_from_slab_middle_A": {"Te": -0.21}}, "ground_state": {"method": "r²SCAN+rVV10", "program": "dft", "energy_above_hull_meV_per_atom": 0, "magnetic_order": "none"}, "notes_on_the_results": {"notes": ["Relaxing forms new Te–Te bonds of 2.74 Å.", "It moves Te atoms by up to 2.2 Å, so the values are of a face that has rearranged, and may no longer end as it was cut.", "The values leave out spin–orbit coupling, which takes the crystal's gap from 0.49 to 0.00 eV, and can move both band edges. If it inverts the bands, the real face may have states that cross the gap.", "Another cut of this face gives 0.32 J/m²."]}, "run_times": {"this_property": ["The learned potential PET-OMat, first guess at the structure, which DFT may not use (10 atoms): 9 s on 4 vCPUs (AMD EPYC).", "The learned potential PET-OMat, screening and relaxations of candidate slabs, 3 runs (at most 128 atoms): from 74 s (1 face) to 4.8 min (14 faces) on 16 vCPUs, summing to 7.7 min.", "r²SCAN+rVV10 relaxation in a fixed cell, 10 runs (cell with vacuum): from 12 s (30 atoms, 9 k-points, 2 steps) to 5.9 min (140 atoms, 2 k-points, 9 steps) on 16 vCPUs (AMD EPYC), summing to 26 min.", "r²SCAN+rVV10 single point, 4 runs: from 12 s (10 atoms, 80 k-points) to 24 s (10 atoms, 180 k-points) on 4 vCPUs (AMD EPYC), summing to 72 s.", "r²SCAN+rVV10 single point, 12 runs: from 9 s (30 atoms, 16 k-points, cell with vacuum) to 5.1 min (140 atoms, 6 k-points, cell with vacuum) on 16 vCPUs (AMD EPYC), summing to 18 min.", "r²SCAN+rVV10 single point with band energies, 5 runs (cell with vacuum): from 15 s (30 atoms, 16 k-points, bands at 7 k-points) to 8.9 min (140 atoms, 6 k-points, bands at 9 k-points) on 16 vCPUs (AMD EPYC), summing to 21 min.", "r²SCAN+rVV10 single point with band energies (10 atoms, 4×4×4 k-mesh, bands at 1 k-point): 10 s on 4 vCPUs (AMD EPYC).", "HSE06 single point with band energies (10 atoms, 4×4×4 k-mesh, bands at 1 k-point): 37 s on 16 vCPUs (AMD EPYC).", "HSE06 single point (20 atoms, 9 k-points, cell with vacuum): 3.2 min on 16 vCPUs (AMD EPYC).", "HSE06 single point, 2 runs (40 atoms, 6 k-points, cell with vacuum): 1.9 to 2.4 h each on 32 vCPUs (AMD EPYC).", "Together these used 158 vCPU-hours.", "These runs were for 5 cuts of its faces together."]}}